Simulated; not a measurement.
{"formula": "Ca2AgZn", "space_group": "P4/mmm", "property": "Bader charges", "method": {"name": "r²SCAN, with Bader's analysis of the density", "program": "our DFT code", "known_error": "In our tests on over 100 crystals, our DFT code's and VASP's mean charges of an element differed by 0.01 e in the median, and by about 0.3 e at most, in perchlorates, where our DFT code's match a calculation with all the electrons."}, "notes": ["A Bader charge is not an oxidation state: in a salt it's usually smaller, and in an alloy it also counts how the atoms share the space.", "Our own script averages the atoms' charges, and gives any maximum of the density on a bond between two like atoms of a non-metal or metalloid to those atoms.", "Electrons between the atoms, as in an electride, count as an atom's unless the density has a maximum there."], "caution": "The crystal's structure or ground state is in some doubt; see the notes after the results.", "structure": {"cell": {"a": 5.195, "c": 3.662}, "sites": [["Ca", "2e", 0, 0.5, 0.5], ["Ag", "1a", 0, 0, 0], ["Zn", "1c", 0.5, 0.5, 0]], "relaxed_in": "r²SCAN", "starting_structure": "a calculated one from the Alexandria database"}, "values": {"mean_charges_e": {"Ca": 1.31, "Ag": -1.39, "Zn": -1.24}, "mean_basin_volumes_Å3": {"Ca": 15.3, "Ag": 35.3, "Zn": 33.0}}, "ground_state": {"method": "r²SCAN", "program": "our DFT code", "energy_above_hull_meV_per_atom": 41, "magnetic_order": "none"}, "notes_on_the_results": {"notes": ["The remaining notes are on the crystal's structure and ground state.", "Another structure of this formula, one from OQMD in space group Amm2, lies 29 meV per atom below the crystal."]}, "run_times": {"this_property": ["Our DFT code, r²SCAN single point with Bader charges (4 atoms, 2,106 k-points): 39 s on 4 vCPUs (Intel Xeon)."]}}